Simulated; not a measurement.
{"formula": "Ca2PdNbO6", "space_group": "P2_1/m", "property": "relaxed structure and formation energy", "method": {"name": "r²SCAN", "program": "dft", "known_error": "On oxides and halides in our tests, it missed measured formation enthalpies by 0.07 eV per atom and volumes by 1% on average. Its competing phases and elements may have used any of our builds. Put on one zero, their energies agreed within 0.13 meV per atom in nine of ten, but about one magnetic run in fifty ended in another state."}, "notes": ["A learned potential took the relaxation's first steps, and DFT finished it. No distortion of lower symmetry was looked for, except any that an order of spins or orbitals brings, so the crystal may be unstable against one.", "The hull is built from a list of measured and predicted phases of these elements, in the same method. Most of those were relaxed by a learned potential and then loosely by DFT, which in a few left the potential's cell as it was.", "In our tests the cohesive energies of 22 transition metals missed by 0.4 eV per atom on average, and a compound carries its elements' errors in proportion.", "A label such as Ca1 counts that element's sites, in the structure's order.", "The formation energy is relative to fcc Ca, fcc Pd (ferromagnetic in r²SCAN, unlike the real metal; the moments lower that metal by about 10 meV per Pd atom), bcc Nb and O₂ molecules.", "Our list of phases has no other structure of this formula, so none was compared.", "Its gap is called direct or indirect in the zone of the magnetic cell, which is twice as large as the crystal's primitive cell and folds its bands.", "r²SCAN can choose the wrong magnetic order, or give one to a crystal that really has none."], "caution": "Some of these results are doubtful; see the notes after them.", "structure": {"cell": {"a": 5.492, "b": 7.67, "c": 5.752, "beta": 93.1}, "sites": [["Ca", "2e", 0.0049, 0.25, 0.4283], ["Ca", "2e", 0.4727, 0.25, 0.9445], ["Pd", "2a", 0, 0, 0], ["Nb", "2d", 0.5, 0, 0.5], ["O", "2e", 0.6001, 0.25, 0.5348], ["O", "2e", 0.883, 0.25, 0.0388], ["O", "4f", 0.2155, 0.0501, 0.6794], ["O", "4f", 0.3079, 0.0526, 0.2059]], "relaxed_in": "r²SCAN", "before_relaxation": {"source": "a calculated one from the Open Quantum Materials Database", "space_group": "P2_1/m", "cell": {"a": 5.448, "b": 7.723, "c": 5.705, "beta": 91.54}, "sites": [["Ca", "2e", 0.0087, 0.25, 0.4284], ["Ca", "2e", 0.476, 0.25, 0.9444], ["Pd", "2a", 0, 0, 0], ["Nb", "2d", 0.5, 0, 0.5], ["O", "2e", 0.604, 0.25, 0.5387], ["O", "2e", 0.8803, 0.25, 0.0429], ["O", "4f", 0.2051, 0.052, 0.685], ["O", "4f", 0.3124, 0.0545, 0.2048]]}}, "values": {"formation_energy_eV_per_atom": -2.525, "energy_above_hull_meV_per_atom": 63, "cohesive_energy_eV_per_atom": 5.7, "band_gap_eV": 0.43, "gap_is_direct": false, "least_direct_gap_eV": 0.49, "density_g_per_cm3": 5.16, "volume_Å3_per_atom": 12.09, "magnetic_order": "antiferromagnetic", "kind_of_order_is_decided_in_this_method": true, "net_moment_μB_per_formula_unit": 0.0, "dimensions_of_bonding": 3, "is_polar": false, "nearest_neighbours_Å": {"Nb–O": 1.96, "Pd–O": 2.04, "Ca–O": 2.29}, "neighbours": {"Ca1 and Ca2": "8 O at 2.29 to 2.77 Å [1 more O at 3.29 to 3.31 Å]", "Pd": "6 O (2 at 2.04, 2 at 2.05 and 2 at 2.28 Å)", "Nb": "6 O (2 at 1.96, 2 at 1.99 and 2 at 2.00 Å) [NbO₆ octahedron]", "O1": "2 Nb at 2.00 Å (147° apart) and 2 Ca at 2.34 and 2.49 Å", "O2": "2 Pd at 2.04 Å (140° apart) and 2 Ca at 2.29 and 2.30 Å", "O3": "1 Nb at 1.96 Å, 1 Pd at 2.28 Å and 3 Ca (1 at 2.36, 1 at 2.54 and 1 at 2.66 Å)", "O4": "1 Nb at 1.99 Å, 1 Pd at 2.05 Å (Nb–O–Pd 147°) and 3 Ca (1 at 2.35, 1 at 2.63 and 1 at 2.77 Å)"}, "shortest_distances_of_other_pairs_Å": {"Ca–Pd": 3.12, "Ca–Nb": 3.21, "Ca–Ca": 3.82, "Pd–Pd": 3.83, "Nb–Nb": 3.83, "Pd–Nb": 3.87}, "lowest_mixture_of_other_formulas": [{"formula": "Ca4Nb2O9", "space_group": "P2_1/c", "share_of_atoms": 0.5, "formation_energy_eV_per_atom": -3.243, "structure_is_from": "the Materials Project"}, {"formula": "CaPd3O6", "space_group": "Cmmm", "share_of_atoms": 0.25, "formation_energy_eV_per_atom": -1.16, "structure_is_from": "OQMD"}, {"formula": "Ca2Nb2O7", "space_group": "P2_1", "share_of_atoms": 0.183, "formation_energy_eV_per_atom": -3.2, "structure_is_from": "the Materials Project"}, {"formula": "CaPd3O4", "space_group": "Pm-3n", "share_of_atoms": 0.067, "formation_energy_eV_per_atom": -1.348, "structure_is_from": "the Materials Project"}], "energy_above_that_mixture_meV_per_atom": 63}, "notes_on_the_results": {"notes": ["Through its 8 O, Ca1 shares faces with 2 Pd, edges with 4 Ca and 4 Nb, and corners with 6 Ca and 2 Pd. Through its 8 O, Ca2 shares faces with 2 Nb, edges with 4 Ca and 4 Pd, and corners with 6 Ca and 2 Nb. Through its 6 O, Pd shares faces with 2 Ca, edges with 4 Ca, and corners with 2 Ca, 2 Pd (Pd–O–Pd 140°) and 4 Nb. Through its 6 O, Nb shares faces with 2 Ca, edges with 4 Ca, and corners with 2 Ca, 4 Pd and 2 Nb (Nb–O–Nb 147°).", "Without a U, the gap in r²SCAN of a compound with moments on an open d shell can be several times too narrow."]}, "run_times": {"relaxation_and_ground_state": ["The learned potential PET-MAD, first guess at the structure, which DFT may not use (20 atoms): 13 s on 4 vCPUs (AMD EPYC).", "r²SCAN single point, 2 runs (20 atoms): 15 s (108 k-points, light settings) and 25 s (36 k-points, spin-polarised) on 4 vCPUs (AMD EPYC).", "r²SCAN single point, 17 runs (spin-polarised): from 12 s (20 atoms, 108 k-points, light settings) to 71 s (40 atoms, 210 k-points) on 16 vCPUs (AMD EPYC), summing to 6.3 min.", "r²SCAN relaxation, 2 runs (spin-polarised): 52 s (20 atoms, 168 k-points, 11 steps) and 2.0 min (40 atoms, 210 k-points, 5 steps) on 16 vCPUs (AMD EPYC).", "r²SCAN single point with band energies, 3 runs (40 atoms, 210 k-points, spin-polarised): from 86 s (bands at 17 k-points) to 2.4 min (bands at 99 k-points) on 16 vCPUs (AMD EPYC), summing to 5.5 min.", "Together these used 4.0 vCPU-hours."]}}